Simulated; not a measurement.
{"formula": "Fr2HoAgF6", "space_group": "Fm-3m", "property": "refractive index and optical absorption", "method": {"name": "r²SCAN by independent particles, moved to HSE06's gap, without excitons, local fields, phonons or spin–orbit coupling", "program": "our DFT code", "known_error": "We have no test with 4f electrons held in the core, and in our tests on 54 other crystals with direct gaps over 1.2 eV, it missed the refractive index measured below the gap by 3% on average."}, "notes": ["The 4f electrons of Ho are held in the core, so every transition from or to them is missing, and the real crystal can absorb light below these onsets.", "The onsets rest on HSE06's gap, which is too narrow in such halides, and leave out excitons, which lower a real edge and so take back part of that error. In our tests on five, that gap lay from 1.5 eV under the measured edge of absorption to 0.3 above it.", "The remaining notes are on the crystal's structure and ground state.", "Nearly all the compounds of Fr from which the hull is built are copies of like elements' compounds, so a missing competing phase is likelier than usual.", "Ho is calculated as trivalent, with its 4f electrons held in the core, so their moment and levels are left out. Its PAW file is pslibrary's, regenerated with an added f projector that was set by agreement with VASP.", "r²SCAN puts Cu's and Ag's filled d levels too high, so such a compound's gap is typically 1 to 2 eV too narrow, and can close.", "The ground state's values with spin–orbit coupling are our DFT code's without it, plus the changes that VASP finds in r²SCAN, since our DFT code can't add it with our PAW files that hold 4f electrons in the core."], "caution": "Some of these results are doubtful; see the notes after them.", "values": {"refractive_index_at_long_wavelengths": 1.58, "electronic_permittivity": 2.49, "refractive_index_at_589_nm": 1.59, "abbe_number": 78, "onset_of_direct_absorption_at_1_per_μm_eV": 6.33, "onset_above_band_gap_eV": 1.2, "onset_of_direct_absorption_at_10_per_μm_eV": 7.97, "direct_absorption_at_589_nm_per_μm": 0, "efficiency_of_an_ideal_solar_cell_0.5_μm_thick_by_direct_absorption_percent": 0.0}, "structure": {"cell": {"a": 9.269}, "sites": [["Fr", "8c", 0.25, 0.25, 0.25], ["Ag", "4a", 0, 0, 0], ["Ho", "4b", 0.5, 0.5, 0.5], ["F", "24e", 0.2672, 0, 0]], "relaxed_in": "r²SCAN", "starting_structure": "a guess, made by putting other elements into another crystal's structure, with its cell estimated from like compounds, by learned potentials and a fit to DFT's volumes"}, "ground_state": {"method": "r²SCAN", "program": "our DFT code", "energy_above_hull_meV_per_atom": 0, "magnetic_order_without_4f_moments": "none"}, "notes_on_the_results": {"notes": ["Every transition is moved up by 1.44 eV, which makes the least direct gap 5.41 eV, as in HSE06. The band gap in HSE06 is 5.13 eV, and without phonons nothing is absorbed between the two.", "The transition across r²SCAN's least direct gap, at Γ, is forbidden or nearly so: its Kane energy 2|p|²/m is under 0.01 eV. The first transition at that point whose mean Kane energy is 1 eV or more lies 2.38 eV higher.", "Direct absorption that is under 1 per μm, but can still matter in a thick piece, begins at the least direct gap of 5.41 eV.", "Up to 12 eV, the mean ε₂, smoothed by 0.1 eV, has peaks of 0.13 at 6.5 eV, 1.8 at 9.1 eV and 4.0 at 11.4 eV.", "Spin–orbit coupling, which is left out, narrows the least direct gap by an estimated 0.09 eV, and may move the onsets by as much."]}, "run_times": {"this_property": ["Our DFT code, HSE06 single point with band energies (10 atoms, 3×3×3 k-mesh, bands at 3 k-points): 95 s on 16 vCPUs (Intel Xeon).", "Our DFT code, r²SCAN single point with independent-particle optics, 2 runs (10 atoms, 5×5×5 k-mesh): 13 s (1 k-point for the optics, 26 empty bands) and 80 s (44 empty bands, k·p interpolation between the k-points) on 4 vCPUs (Intel Xeon).", "Together these used 32 vCPU-minutes."]}}